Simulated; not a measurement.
{"material": "RuAl(110) on TiSi₂(010) (C54 structure)", "family": "metal films on ceramics with which they would react", "design": {"metal": "RuAl(110)", "substrate": "TiSi2(010)"}, "interface": "RuAl(110) on TiSi₂(010) (C54 structure)", "metal_structure": "caesium chloride", "model": "A clean film on a clean face, at 0 K. It is strained to a common cell with at least six of its atoms to a layer, and never to a smaller one or a multiple of that, even where the two lattices match, so it usually meets the face at many different sites. The work of adhesion is the work to part them, or twice the metal's surface energy if that is less. The contact angle follows from it by the Young–Dupré equation.", "method": "r²SCAN+rVV10 with PAW at 450 eV, in the DFT code. The learned potential PET-MAD searched for the face's reconstruction and the film's placing, and DFT relaxed the lowest that it found, with the ceramic's lower half held and the film's outer layers rigid. There is no dipole correction. Each material's crystal and surface energy, and an insulator's band edges, were calculated once beforehand, and aren't among this design's timed runs.", "check_against_measurements": {"summary": "This method failed its check. On 45 pairs that would react, changes in the work of adhesion were 1.3 J/m² from those of liquid drops, mostly read at second hand, where 0.45 was allowed and predicting none gives 0.94. Under half of the large changes had the right sign. The drops' works were divided by 0.78, for temperature. A real drop lies on the products of its reaction, while this film lies on the unreacted crystal. The angle was not scored, and the height and any barrier are unchecked.", "properties": {}}, "warnings": ["The film is perfectly ordered, and none of its elements is let gather at a face. Its contact angle is only formal."], "work_of_adhesion_J_per_m2": 4.14, "work_to_part_J_per_m2": 4.14, "work_to_part_before_sides_relax_J_per_m2": 4.88, "work_to_part_by_PET_MAD_J_per_m2": 3.75, "given_back_as_sides_relax_J_per_m2": {"film": 0.28, "ceramic": 0.46}, "contact_angle_degrees": 58, "metal_surface_energy_J_per_m2": 2.7, "ceramic_surface_energy_mean_of_both_faces_J_per_m2": 2.17, "first_layer_above_highest_ceramic_atom_angstrom": 2.05, "first_layer_to_nearest_ceramic_atom": {"Al–Si": {"least_angstrom": 2.71, "mean_angstrom": 3.08, "film_atoms": 8, "film_atoms_near_the_least": 4, "near_means_within_angstrom": 0.35}, "Al–Ti": {"least_angstrom": 2.63, "mean_angstrom": 2.89, "film_atoms": 8, "film_atoms_near_the_least": 6, "near_means_within_angstrom": 0.35}, "Ru–Si": {"least_angstrom": 2.27, "mean_angstrom": 2.32, "film_atoms": 8, "film_atoms_near_the_least": 8, "near_means_within_angstrom": 0.35}, "Ru–Ti": {"least_angstrom": 3.12, "mean_angstrom": 3.17, "film_atoms": 8, "film_atoms_near_the_least": 8, "near_means_within_angstrom": 0.35}}, "in_the_top_angstrom_of_a_cell_of_the_bare_face": "1 Si and 1 Ti", "area_angstrom2": 101.5, "film_principal_strains": [0.0111, 0.0015], "angle_as_laid_between_film_shortest_in_plane_bond_and_face_shortest_repeat_degrees": 55.0, "k_mesh": [3, 2, 1], "crystals": ["TiSi₂ is indexed in Fddd, with a = 4.771 Å, b = 8.210 Å, c = 8.514 Å, as DFT relaxed it. It started from the Crystallography Open Database's entry 1532210, which PET-MAD relaxed first.", "RuAl is indexed in Pm-3m, with a = 2.977 Å, as DFT relaxed it. It started from the Crystallography Open Database's entry 1527371, which PET-MAD relaxed first."], "structure_relaxed_by_PET_MAD": {"cell_angstrom": [[0.0, 8.514, 0.0], [-11.927, 4.257, 0.0], [0.0, 0.0, 26.381]], "elements": ["Si", "Si", "Si", "Si", "Si", "Ti", "Ti", "Ti", "Ti", "Ti", "Si", "Si", "Si", "Si", "Si", "Si", "Si", "Si", "Si", "Si", "Ti", "Ti", "Ti", "Ti", "Ti", "Si", "Si", "Si", "Si", "Si", "Si", "Si", "Si", "Si", "Si", "Ti", "Ti", "Ti", "Ti", "Ti", "Si", "Si", "Si", "Si", "Si", "Si", "Si", "Si", "Si", "Si", "Ti", "Ti", "Ti", "Ti", "Ti", "Si", "Si", "Si", "Si", "Si", "Al", "Al", "Al", "Al", "Al", "Al", "Al", "Al", "Ru", "Ru", "Ru", "Ru", "Ru", "Ru", "Ru", "Ru", "Al", "Al", "Al", "Al", "Al", "Al", "Al", "Al", "Ru", "Ru", "Ru", "Ru", "Ru", "Ru", "Ru", "Ru", "Al", "Al", "Al", "Al", "Al", "Al", "Al", "Al", "Ru", "Ru", "Ru", "Ru", "Ru", "Ru", "Ru", "Ru", "Al", "Al", "Al", "Al", "Al", "Al", "Al", "Al", "Ru", "Ru", "Ru", "Ru", "Ru", "Ru", "Ru", "Ru"], "positions_angstrom": [[-4.568, 4.036, 5.5], [-6.954, 8.292, 5.5], [-9.339, 4.036, 5.5], [-11.724, 8.292, 5.5], [-2.183, 8.292, 5.5], [-8.386, 6.332, 6.058], [-10.771, 10.589, 6.058], [-1.23, 2.076, 6.058], [-3.615, 6.332, 6.058], [-6.001, 10.589, 6.058], [-7.096, 4.261, 6.697], [-9.482, 8.518, 6.697], [-11.867, 4.261, 6.697], [-2.326, 4.261, 6.697], [-4.711, 8.518, 6.697], [-6.004, 6.425, 7.199], [-8.389, 10.682, 7.199], [-10.774, 6.425, 7.199], [-1.233, 6.425, 7.199], [-3.618, 2.168, 7.199], [-4.798, 4.279, 8.166], [-7.184, 8.536, 8.166], [-9.569, 4.279, 8.166], [-0.028, 4.279, 8.166], [-2.413, 8.536, 8.166], [-8.349, 6.386, 8.786], [-10.734, 10.642, 8.786], [-1.193, 2.128, 8.786], [-3.578, 6.386, 8.786], [-5.963, 2.128, 8.786], [-7.146, 4.268, 9.428], [-9.556, 8.524, 9.359], [-0.034, 0.011, 9.431], [-2.431, 4.264, 9.443], [-4.752, 8.525, 9.446], [-5.965, 6.406, 10.056], [-8.355, 10.656, 10.011], [-10.766, 6.41, 10.016], [-1.227, 6.399, 10.058], [-3.598, 2.145, 10.134], [-4.803, 4.274, 10.862], [-7.015, 8.666, 10.729], [-9.545, 4.287, 10.608], [-0.164, 4.156, 10.739], [-2.376, 8.544, 10.861], [-7.291, 6.996, 12.302], [-9.781, 11.127, 12.089], [0.371, 2.618, 12.48], [-2.266, 6.851, 12.5], [-5.003, 2.572, 12.495], [-7.232, 4.3, 12.14], [-9.563, 8.53, 12.015], [0.042, 8.513, 12.149], [-2.416, 4.285, 12.181], [-4.779, 8.527, 12.18], [-4.965, 5.961, 12.507], [-7.587, 10.186, 12.477], [-9.348, 5.939, 12.118], [0.093, 5.819, 12.329], [-2.232, 1.728, 12.5], [-2.14, 4.278, 14.807], [-2.161, 8.535, 14.64], [-5.104, 8.542, 14.805], [-5.079, 4.286, 14.64], [-8.066, 8.516, 14.604], [-8.097, 12.817, 14.742], [-11.104, 8.561, 14.604], [-11.076, 12.776, 14.752], [-0.711, 6.419, 14.408], [-0.746, 2.125, 14.399], [-3.621, 10.667, 14.413], [-3.619, 6.41, 14.386], [-6.497, 10.7, 14.402], [-6.532, 6.403, 14.406], [-9.518, 10.674, 14.363], [-9.664, 6.404, 14.374], [-2.132, 6.401, 16.683], [-2.14, 10.673, 16.688], [-5.102, 10.662, 16.688], [-5.111, 6.419, 16.681], [-8.087, 10.668, 16.637], [-8.101, 6.414, 16.634], [-11.068, 10.664, 16.635], [-11.085, 6.409, 16.644], [-0.616, 4.28, 16.69], [-0.661, 8.536, 16.69], [-3.601, 8.532, 16.709], [-3.642, 4.29, 16.71], [-6.627, 8.542, 16.69], [-6.584, 4.285, 16.687], [-9.586, 8.54, 16.637], [-9.584, 12.796, 16.704], [-2.131, 4.282, 18.776], [-2.131, 8.539, 18.776], [-5.113, 8.539, 18.776], [-5.113, 4.282, 18.776], [-8.095, 8.539, 18.776], [-8.095, 12.796, 18.776], [-11.076, 8.539, 18.776], [-11.076, 12.796, 18.776], [-0.64, 6.41, 18.776], [-0.64, 2.153, 18.776], [-3.622, 10.667, 18.776], [-3.622, 6.41, 18.776], [-6.604, 10.667, 18.776], [-6.604, 6.41, 18.776], [-9.586, 10.667, 18.776], [-9.586, 6.41, 18.776], [-2.131, 6.41, 20.881], [-2.131, 10.667, 20.881], [-5.113, 10.667, 20.881], [-5.113, 6.41, 20.881], [-8.095, 10.667, 20.881], [-8.095, 6.41, 20.881], [-11.076, 10.667, 20.881], [-11.076, 6.41, 20.881], [-0.64, 4.282, 20.882], [-0.64, 8.539, 20.882], [-3.622, 8.539, 20.882], [-3.622, 4.282, 20.882], [-6.604, 8.539, 20.882], [-6.604, 4.282, 20.882], [-9.586, 8.539, 20.882], [-9.586, 12.796, 20.882]]}, "structure_relaxed_by_DFT": {"cell_angstrom": [[0.0, 8.514, 0.0], [-11.927, 4.257, 0.0], [0.0, 0.0, 26.381]], "elements": ["Si", "Si", "Si", "Si", "Si", "Ti", "Ti", "Ti", "Ti", "Ti", "Si", "Si", "Si", "Si", "Si", "Si", "Si", "Si", "Si", "Si", "Ti", "Ti", "Ti", "Ti", "Ti", "Si", "Si", "Si", "Si", "Si", "Si", "Si", "Si", "Si", "Si", "Ti", "Ti", "Ti", "Ti", "Ti", "Si", "Si", "Si", "Si", "Si", "Si", "Si", "Si", "Si", "Si", "Ti", "Ti", "Ti", "Ti", "Ti", "Si", "Si", "Si", "Si", "Si", "Al", "Al", "Al", "Al", "Al", "Al", "Al", "Al", "Ru", "Ru", "Ru", "Ru", "Ru", "Ru", "Ru", "Ru", "Al", "Al", "Al", "Al", "Al", "Al", "Al", "Al", "Ru", "Ru", "Ru", "Ru", "Ru", "Ru", "Ru", "Ru", "Al", "Al", "Al", "Al", "Al", "Al", "Al", "Al", "Ru", "Ru", "Ru", "Ru", "Ru", "Ru", "Ru", "Ru", "Al", "Al", "Al", "Al", "Al", "Al", "Al", "Al", "Ru", "Ru", "Ru", "Ru", "Ru", "Ru", "Ru", "Ru"], "positions_angstrom": [[-4.568, 4.036, 5.5], [-6.954, 8.292, 5.5], [-9.339, 4.036, 5.5], [-11.724, 8.292, 5.5], [-2.183, 8.292, 5.5], [-8.386, 6.332, 6.058], [-10.771, 10.589, 6.058], [-1.23, 2.076, 6.058], [-3.615, 6.332, 6.058], [-6.001, 10.589, 6.058], [-7.096, 4.261, 6.697], [-9.482, 8.518, 6.697], [-11.867, 4.261, 6.697], [-2.326, 4.261, 6.697], [-4.711, 8.518, 6.697], [-6.004, 6.425, 7.199], [-8.389, 10.682, 7.199], [-10.774, 6.425, 7.199], [-1.233, 6.425, 7.199], [-3.618, 2.168, 7.199], [-4.798, 4.279, 8.166], [-7.184, 8.536, 8.166], [-9.569, 4.279, 8.166], [-0.028, 4.279, 8.166], [-2.413, 8.536, 8.166], [-8.349, 6.386, 8.786], [-10.734, 10.642, 8.786], [-1.193, 2.128, 8.786], [-3.578, 6.386, 8.786], [-5.963, 2.128, 8.786], [-7.149, 4.284, 9.452], [-9.551, 8.523, 9.401], [-0.028, -0.007, 9.449], [-2.44, 4.258, 9.436], [-4.738, 8.534, 9.436], [-5.967, 6.434, 10.052], [-8.361, 10.67, 10.002], [-10.761, 6.394, 10.007], [-1.222, 6.373, 10.058], [-3.596, 2.148, 10.152], [-4.836, 4.261, 10.82], [-6.952, 8.711, 10.711], [-9.555, 4.281, 10.597], [-0.222, 4.106, 10.726], [-2.341, 8.55, 10.818], [-7.267, 7.02, 12.29], [-9.792, 11.096, 12.059], [0.374, 2.588, 12.442], [-2.266, 6.854, 12.46], [-5.014, 2.549, 12.457], [-7.225, 4.322, 12.152], [-9.554, 8.535, 12.05], [0.044, 8.492, 12.156], [-2.442, 4.299, 12.176], [-4.737, 8.51, 12.174], [-4.942, 5.958, 12.459], [-7.568, 10.218, 12.434], [-9.321, 5.976, 12.068], [0.084, 5.797, 12.308], [-2.199, 1.746, 12.459], [-2.137, 4.274, 14.787], [-2.159, 8.534, 14.587], [-5.097, 8.542, 14.784], [-5.07, 4.284, 14.587], [-8.052, 8.522, 14.575], [-8.091, 12.814, 14.732], [-11.106, 8.554, 14.576], [-11.073, 12.778, 14.74], [-0.711, 6.419, 14.374], [-0.738, 2.122, 14.367], [-3.613, 10.663, 14.359], [-3.61, 6.408, 14.341], [-6.491, 10.701, 14.369], [-6.516, 6.399, 14.373], [-9.519, 10.682, 14.334], [-9.652, 6.399, 14.334], [-2.13, 6.398, 16.648], [-2.141, 10.675, 16.648], [-5.093, 10.657, 16.648], [-5.104, 6.42, 16.647], [-8.083, 10.668, 16.607], [-8.093, 6.412, 16.6], [-11.069, 10.665, 16.603], [-11.08, 6.409, 16.61], [-0.609, 4.277, 16.652], [-0.659, 8.539, 16.652], [-3.59, 8.53, 16.665], [-3.645, 4.288, 16.665], [-6.626, 8.542, 16.65], [-6.577, 4.281, 16.649], [-9.581, 8.538, 16.598], [-9.58, 12.796, 16.667], [-2.128, 4.281, 18.73], [-2.128, 8.538, 18.73], [-5.109, 8.538, 18.73], [-5.109, 4.281, 18.73], [-8.091, 8.538, 18.73], [-8.091, 12.795, 18.73], [-11.073, 8.538, 18.73], [-11.073, 12.795, 18.73], [-0.637, 6.41, 18.73], [-0.637, 2.153, 18.73], [-3.618, 10.667, 18.73], [-3.618, 6.41, 18.73], [-6.6, 10.667, 18.73], [-6.6, 6.41, 18.73], [-9.582, 10.667, 18.73], [-9.582, 6.41, 18.73], [-2.128, 6.41, 20.835], [-2.128, 10.667, 20.835], [-5.109, 10.667, 20.835], [-5.109, 6.41, 20.835], [-8.091, 10.667, 20.835], [-8.091, 6.41, 20.835], [-11.073, 10.667, 20.835], [-11.073, 6.41, 20.835], [-0.637, 4.281, 20.835], [-0.637, 8.538, 20.835], [-3.618, 8.538, 20.835], [-3.618, 4.281, 20.835], [-6.6, 8.538, 20.835], [-6.6, 4.281, 20.835], [-9.582, 8.538, 20.835], [-9.582, 12.795, 20.835]]}, "notes_on_the_results": {"warnings": ["Relaxed from where they part, the two sides would give 4.19 J/m². The work to part is less, since a side lies lower when it's relaxed as it was first made.", "By PET-MAD's energies of known phases, these two would react, by 0.14 eV an atom. This is their contact before any new phase has grown."]}, "run_times": ["search of a film's placings with PET-MAD (124 atoms): 190 s on 16 vCPUs (AMD EPYC).", "r²SCAN+rVV10 relaxation of a slab, 6 runs (60 to 124 atoms): 25 to 432 s each on 16 vCPUs (AMD EPYC, Intel Xeon)."]}